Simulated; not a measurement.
{"formula": "KCu6Cl12", "space_group": "R-3", "property": "magnetic ground state among collinear orders", "method": {"name": "r²SCAN+rVV10", "program": "dft", "known_error": "On oxides and halides that come out as metals without a U in our tests, it told rightly whether a magnet has a net moment or is an antiferromagnet in 25 of 44, and gave moments to 32 of 38 that have no magnetic order. Its competing phases and elements may have used any of our builds. Put on one zero, their energies agreed within 0.13 meV per atom in nine of ten, but about one magnetic run in fifty ended in another state."}, "notes": ["The moments are spins alone, and a site's is that within a sphere whose radius is about 0.4 of its atom's shortest bond.", "A label such as Cl1 counts that element's sites, in the structure's order.", "r²SCAN binds monovalent Cu in halides too weakly against divalent Cu and the metal, by 0.3 to 0.5 eV for each Cu atom in our tests against measurement. So it makes the real CuCl, CuBr and CuI unstable, and halides with less Cu too stable.", "Without a U, r²SCAN+rVV10 can turn an insulating oxide or halide with moments into a metal.", "r²SCAN+rVV10 can give a metal moments that are too large, or that the real one lacks, and can choose the wrong order."], "caution": "Some of these results are doubtful; see the notes after them.", "values": {"magnetic_order": "ferromagnetic", "kind_of_order_is_decided_in_this_method": false, "net_moment_μB_per_formula_unit": 5.0, "magnetisation_T": 0.14, "site_moments_μB": {"Cu": 0.51, "Cl1": 0.14, "Cl2": 0.13}, "spin_polarisation_at_fermi_level_percent": -100, "whole_band_gap_of_the_insulating_spin_eV": 4.4, "list_of_orders": [{"order": "parallel spins", "energy_meV_per_magnetic_atom": 0}, {"order": "spins opposed in none of the Cu–Cu pairs at 3.28 Å, none at 3.38 Å, 1/3 at 4.38 Å, 1/3 at 4.75 Å, 1/3 at 4.90 Å and 2/3 at 7.36 Å", "energy_meV_per_magnetic_atom": 3.6}, {"order": "spins opposed in none of the Cu–Cu pairs at 3.28 Å, none at 3.38 Å, 2/3 at 4.38 Å, 2/3 at 4.75 Å, 2/3 at 4.90 Å and 1/3 at 7.36 Å", "energy_meV_per_magnetic_atom": 6.9}, {"order": "spins opposed in none of the Cu–Cu pairs at 3.28 Å, none at 3.38 Å, 2/3 at 4.38 Å, 2/3 at 4.75 Å, 2/3 at 4.90 Å and 2/3 at 7.36 Å", "energy_meV_per_magnetic_atom": 7.2}, {"order": "spins opposed in all of the Cu–Cu pairs at 3.28 Å, none at 3.38 Å, 2/3 at 4.38 Å, 1/3 at 4.75 Å, 1/3 at 4.90 Å and 1/3 at 7.36 Å", "energy_meV_per_magnetic_atom": 16.4}]}, "structure": {"cell": {"a": 14.839, "c": 6.653}, "sites": [["K", "3a", 0, 0, 0], ["Cu", "18f", 0.0029, 0.4983, 0.2461], ["Cl", "18f", 0.052, 0.818, 0.3435], ["Cl", "18f", 0.0531, 0.8171, 0.8455]], "relaxed_in": "r²SCAN+rVV10", "starting_structure": "a calculated one from the Alexandria database"}, "ground_state": {"method": "r²SCAN+rVV10", "program": "dft", "energy_above_hull_meV_per_atom": 18}, "notes_on_the_results": {"notes": ["By their coarse meshes of k-points, the list's energies can be several meV off.", "The polarisation is averaged over about 0.1 eV, and is negative since it favours the minority spin.", "The magnetic order is undecided, since the lowest states are too close to rank with confidence. One of them has opposed spins and no net moment, and the values are for another.", "This is the lowest state found from 12 collinear starts. The list's distances and energies, per Cu, are from rougher runs with fewer k-points, on the structure relaxed from parallel spins. With the full k-points, and relaxed only where that promised a gain, the best other state lies 3.5 meV per Cu higher. The list leaves out further states, from +17.2 up.", "The ground state's Fermi level lies about 0.1 eV above a gap of about 0.6 eV, with 1 electron between them for every 19 atoms. It is a half-metal, with its gap in the majority spin."]}}